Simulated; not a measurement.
{"formula": "La2Rh4ZnGe3", "space_group": "P-4m2", "property": "plasma frequency and Fermi velocity", "method": {"name": "r²SCAN", "program": "The DFT code and BoltzTraP2 26.3.1", "known_error": "In our tests on 28 metals, its plasma frequencies missed the measured ones by 13% in the median and were mostly too high, most of all in the magnets Fe and FeSn, at 1.7 and 2.6 times the measured."}, "notes": ["BoltzTraP2 interpolated the bands from 720 irreducible k-points. The sums over the Fermi surface are at 300 K, without spin–orbit coupling. The plasma frequency is Drude's, unscreened. All electrons are taken to have one mean free path λ, which isn't calculated. Correlations that make electrons heavier are left out."], "structure": {"cell": {"a": 4.256, "c": 10.223}, "sites": [["La", "2g", 0, 0.5, 0.2542], ["Rh", "1a", 0, 0, 0], ["Rh", "1b", 0.5, 0.5, 0], ["Rh", "2g", 0, 0.5, 0.6314], ["Zn", "1c", 0.5, 0.5, 0.5], ["Ge", "1d", 0, 0, 0.5], ["Ge", "2g", 0, 0.5, 0.8734]], "relaxed_in": "r²SCAN", "starting_structure": "a calculated one from the Alexandria database"}, "values": {"plasma_frequency_eV": 3.63, "rms_fermi_velocity_1e5_m_per_s": 3.74, "resistivity_times_mean_free_path_1e-16_ohm_m2": 15.6, "lowest_plasma_frequency_eV": 2.46, "highest_plasma_frequency_eV": 4.1, "resistivity_times_mean_free_path_along_best_axis_1e-16_ohm_m2": 12.4, "resistivity_times_mean_free_path_along_worst_axis_1e-16_ohm_m2": 33.2}, "ground_state": {"method": "r²SCAN", "program": "dft", "energy_above_hull_meV_per_atom": 1, "magnetic_order": "none"}, "notes_on_the_results": {"notes": ["The plasma frequency is 4.10 eV in the ab plane and 2.46 along c, with a root mean square of 3.63. On their own k-mesh, these sums have 0.67 states per eV and atom at the Fermi level.", "The resistivity times λ is 12.4 × 10⁻¹⁶ Ω m² in the ab plane and 33.2 along c, with a harmonic mean of 15.6."]}, "run_times": {"this_property": ["r²SCAN single point with band energies (10 atoms, 256 k-points, bands at 50 k-points): 28 s on 4 vCPUs (AMD EPYC).", "r²SCAN single point with band energies, 6 runs (10 atoms, 256 k-points): from 17 s (bands at 126 k-points) to 34 s (bands at 320 k-points) on 16 vCPUs (AMD EPYC), summing to 2.6 min.", "BoltzTraP2, band interpolation and Boltzmann transport, 4 runs (10 atoms, 7 bands): from 3 s (50 irreducible k-points) to 5 s (720 irreducible k-points) on 4 vCPUs (AMD EPYC), summing to 15 s.", "Together these used 45 vCPU-minutes."]}}